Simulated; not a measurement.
{"series": "Ions by the loss of OH from Mo(OH)ₙ, in the gas", "what_changes": "the number of OH ligands, n", "about": "These values are gathered from the members' own records, and the series may have further members that aren't given here. A pair of members is compared in the methods that have both. The methods disagree on it if two put it in opposite orders, each by more than any stated margin, and it's otherwise too close to tell if one is within that margin. Signs are counted likewise. A percentage is null where the mean size is within the margin. Agreement between methods doesn't show that they're right.", "quantities": [{"quantity": "the threshold at 0 K of dissociative attachment, with the electron on what is lost, in eV", "methods_and_checks": ["A threshold is the least energy that an electron has to bring for the parts at rest, with no barrier or resonance calculated, and a negative one means that the step gives out energy. Single points in PySCF, in a triple-zeta basis with diffuse functions (quadruple zeta for CCSD(T)), on ωB97X-D3(BJ) structures, with a shared spin–orbit shift and, unless the value is vertical, zero-point energy. A member may never have been made. Each ion has the lowest form that any start reached. Other isomers weren't searched for, and may lie lower. Thresholds of attachment aren't checked against measurements."], "members": [{"member": "e⁻ + Mo(OH) → Mo + OH⁻", "ωB97M-V": 1.91, "PBE0-D3(BJ)": 1.89, "r²SCAN-D4": 1.93, "B2GP-PLYP-D3(BJ)": 1.91, "CCSD(T)": 1.8}, {"member": "e⁻ + Mo(OH)2 → Mo(OH) + OH⁻", "ωB97M-V": 2.56, "PBE0-D3(BJ)": 2.58, "r²SCAN-D4": 2.58, "B2GP-PLYP-D3(BJ)": 2.6, "CCSD(T)": 2.55}, {"member": "e⁻ + Mo(OH)3 → Mo(OH)2 + OH⁻", "ωB97M-V": 2.74, "PBE0-D3(BJ)": 2.77, "r²SCAN-D4": 2.79, "B2GP-PLYP-D3(BJ)": 2.73, "CCSD(T)": 2.67}, {"member": "e⁻ + Mo(OH)4 → Mo(OH)3 + OH⁻", "ωB97M-V": 1.87, "PBE0-D3(BJ)": 1.94, "r²SCAN-D4": 2.06, "B2GP-PLYP-D3(BJ)": 1.88, "CCSD(T)": 1.8}], "agreement": {"margin": 0.05, "all methods": {"on_each_member's_sign": {"agree": 4, "disagree": 0}, "on_each_pair's_order": {"agree": 5, "disagree": 0, "too_close_to_tell": 1}}, "PBE0-D3(BJ) against ωB97M-V": {"on_each_member's_sign": {"agree": 4, "disagree": 0}, "on_each_pair's_order": {"agree": 5, "disagree": 0, "too_close_to_tell": 1}, "mean_difference": 0.025, "mean_absolute_difference_as_percent_of_the_mean_size": 1.5, "mean_absolute_difference_in_changes_between_members_as_percent_of_their_mean_size": 8.6}, "r²SCAN-D4 against ωB97M-V": {"on_each_member's_sign": {"agree": 4, "disagree": 0}, "on_each_pair's_order": {"agree": 5, "disagree": 0, "too_close_to_tell": 1}, "mean_difference": 0.07, "mean_absolute_difference_as_percent_of_the_mean_size": 3.1, "mean_absolute_difference_in_changes_between_members_as_percent_of_their_mean_size": 16.6}, "B2GP-PLYP-D3(BJ) against ωB97M-V": {"on_each_member's_sign": {"agree": 4, "disagree": 0}, "on_each_pair's_order": {"agree": 5, "disagree": 0, "too_close_to_tell": 1}, "mean_difference": 0.01, "mean_absolute_difference_as_percent_of_the_mean_size": 0.7, "mean_absolute_difference_in_changes_between_members_as_percent_of_their_mean_size": 4.9}, "CCSD(T) against ωB97M-V": {"on_each_member's_sign": {"agree": 4, "disagree": 0}, "on_each_pair's_order": {"agree": 5, "disagree": 0, "too_close_to_tell": 1}, "mean_difference": -0.065, "mean_absolute_difference_as_percent_of_the_mean_size": 2.9, "mean_absolute_difference_in_changes_between_members_as_percent_of_their_mean_size": 9.2}}}, {"quantity": "the threshold at 0 K of dissociative ionisation, in eV", "methods_and_checks": ["A threshold is the least energy that an electron has to bring for the parts at rest, with no barrier or resonance calculated, and a negative one means that the step gives out energy. Single points in PySCF, in a triple-zeta basis with diffuse functions (quadruple zeta for CCSD(T)), on ωB97X-D3(BJ) structures, with a shared spin–orbit shift and, unless the value is vertical, zero-point energy. A member may never have been made. Each ion has the lowest form that any start reached. Other isomers weren't searched for, and may lie lower. The check that follows covers only the members that are marked as within it. On 16 measured thresholds of dissociative ionisation (of halomethanes, three hydrides and three carbonyls), ωB97M-V is off by a mean of 0.25 eV (2.1%), which passes the limit of 3% that was set beforehand, as do its trends."], "members": [{"member": "e⁻ + Mo(OH) → Mo⁺ + OH + 2 e⁻", "ωB97M-V": 10.53, "PBE0-D3(BJ)": 10.67, "r²SCAN-D4": 11.01, "B2GP-PLYP-D3(BJ)": 10.62, "CCSD(T)": 10.66}, {"member": "e⁻ + Mo(OH)2 → Mo(OH)⁺ + OH + 2 e⁻", "ωB97M-V": 11.66, "PBE0-D3(BJ)": 11.73, "r²SCAN-D4": 11.95, "B2GP-PLYP-D3(BJ)": 11.79, "CCSD(T)": 11.91}, {"member": "e⁻ + Mo(OH)3 → Mo(OH)2⁺ + OH + 2 e⁻", "ωB97M-V": 11.51, "PBE0-D3(BJ)": 11.43, "r²SCAN-D4": 11.42, "B2GP-PLYP-D3(BJ)": 11.43, "CCSD(T)": 11.47}, {"member": "e⁻ + Mo(OH)4 → Mo(OH)3⁺ + OH + 2 e⁻", "note": "The singlet of Mo(OH)3⁺ lies too close to its triplet to be sure of its spin.", "ωB97M-V": 11.09, "PBE0-D3(BJ)": 11.02, "r²SCAN-D4": 11.04, "B2GP-PLYP-D3(BJ)": 11.04, "CCSD(T)": 11.11}], "agreement": {"margin": 0.05, "all methods": {"on_each_member's_sign": {"agree": 4, "disagree": 0}, "on_each_pair's_order": {"agree": 5, "disagree": 0, "too_close_to_tell": 1}}, "PBE0-D3(BJ) against ωB97M-V": {"on_each_member's_sign": {"agree": 4, "disagree": 0}, "on_each_pair's_order": {"agree": 6, "disagree": 0}, "mean_difference": 0.015, "mean_absolute_difference_as_percent_of_the_mean_size": 0.8, "mean_absolute_difference_in_changes_between_members_as_percent_of_their_mean_size": 21.0}, "r²SCAN-D4 against ωB97M-V": {"on_each_member's_sign": {"agree": 4, "disagree": 0}, "on_each_pair's_order": {"agree": 5, "disagree": 0, "too_close_to_tell": 1}, "mean_difference": 0.157, "mean_absolute_difference_as_percent_of_the_mean_size": 2.0, "mean_absolute_difference_in_changes_between_members_as_percent_of_their_mean_size": 53.8}, "B2GP-PLYP-D3(BJ) against ωB97M-V": {"on_each_member's_sign": {"agree": 4, "disagree": 0}, "on_each_pair's_order": {"agree": 6, "disagree": 0}, "mean_difference": 0.0225, "mean_absolute_difference_as_percent_of_the_mean_size": 0.8, "mean_absolute_difference_in_changes_between_members_as_percent_of_their_mean_size": 20.2}, "CCSD(T) against ωB97M-V": {"on_each_member's_sign": {"agree": 4, "disagree": 0}, "on_each_pair's_order": {"agree": 6, "disagree": 0}, "mean_difference": 0.09, "mean_absolute_difference_as_percent_of_the_mean_size": 1.0, "mean_absolute_difference_in_changes_between_members_as_percent_of_their_mean_size": 25.7}}}, {"quantity": "the threshold at 0 K of dissociative attachment, with the electron on what remains, in eV", "methods_and_checks": ["A threshold is the least energy that an electron has to bring for the parts at rest, with no barrier or resonance calculated, and a negative one means that the step gives out energy. Single points in PySCF, in a triple-zeta basis with diffuse functions (quadruple zeta for CCSD(T)), on ωB97X-D3(BJ) structures, with a shared spin–orbit shift and, unless the value is vertical, zero-point energy. A member may never have been made. Each ion has the lowest form that any start reached. Other isomers weren't searched for, and may lie lower. Thresholds of attachment aren't checked against measurements."], "members": [{"member": "e⁻ + Mo(OH) → Mo⁻ + OH", "ωB97M-V": 3.0, "PBE0-D3(BJ)": 3.12, "r²SCAN-D4": 3.21, "B2GP-PLYP-D3(BJ)": 3.08, "CCSD(T)": 2.88}, {"member": "e⁻ + Mo(OH)2 → Mo(OH)⁻ + OH", "ωB97M-V": 3.53, "PBE0-D3(BJ)": 3.65, "r²SCAN-D4": 3.7, "B2GP-PLYP-D3(BJ)": 3.69, "CCSD(T)": 3.53}, {"member": "e⁻ + Mo(OH)3 → Mo(OH)2⁻ + OH", "note": "In the reference determinant of B2GP-PLYP-D3(BJ), Mo(OH)2⁻ is a mixture of spins (⟨S²⟩ is 4.06, against 3.75 for a pure quartet), which makes B2GP-PLYP-D3(BJ) less sure.", "ωB97M-V": 3.61, "PBE0-D3(BJ)": 3.76, "r²SCAN-D4": 3.88, "B2GP-PLYP-D3(BJ)": 3.75, "CCSD(T)": 3.59}, {"member": "e⁻ + Mo(OH)4 → Mo(OH)3⁻ + OH", "note": "In the reference determinant of CCSD(T), Mo(OH)3⁻ is a mixture of spins (⟨S²⟩ is 2.20, against 2.00 for a pure triplet), which makes CCSD(T) and B2GP-PLYP-D3(BJ) less sure.", "ωB97M-V": 2.85, "PBE0-D3(BJ)": 2.86, "r²SCAN-D4": 2.95, "B2GP-PLYP-D3(BJ)": 2.94, "CCSD(T)": 2.73}], "agreement": {"margin": 0.05, "all methods": {"on_each_member's_sign": {"agree": 4, "disagree": 0}, "on_each_pair's_order": {"agree": 6, "disagree": 0}}, "PBE0-D3(BJ) against ωB97M-V": {"on_each_member's_sign": {"agree": 4, "disagree": 0}, "on_each_pair's_order": {"agree": 6, "disagree": 0}, "mean_difference": 0.1, "mean_absolute_difference_as_percent_of_the_mean_size": 3.1, "mean_absolute_difference_in_changes_between_members_as_percent_of_their_mean_size": 14.9}, "r²SCAN-D4 against ωB97M-V": {"on_each_member's_sign": {"agree": 4, "disagree": 0}, "on_each_pair's_order": {"agree": 6, "disagree": 0}, "mean_difference": 0.188, "mean_absolute_difference_as_percent_of_the_mean_size": 5.8, "mean_absolute_difference_in_changes_between_members_as_percent_of_their_mean_size": 19.6}, "B2GP-PLYP-D3(BJ) against ωB97M-V": {"on_each_member's_sign": {"agree": 4, "disagree": 0}, "on_each_pair's_order": {"agree": 6, "disagree": 0}, "mean_difference": 0.118, "mean_absolute_difference_as_percent_of_the_mean_size": 3.6, "mean_absolute_difference_in_changes_between_members_as_percent_of_their_mean_size": 10.3}, "CCSD(T) against ωB97M-V": {"on_each_member's_sign": {"agree": 4, "disagree": 0}, "on_each_pair's_order": {"agree": 6, "disagree": 0}, "mean_difference": -0.065, "mean_absolute_difference_as_percent_of_the_mean_size": 2.0, "mean_absolute_difference_in_changes_between_members_as_percent_of_their_mean_size": 16.4}}}]}